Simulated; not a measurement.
{"formula": "C20H30Li2N2O12", "space_group": "P-1", "property": "relaxed structure and formation energy", "method": {"name": "r²SCAN+rVV10", "program": "dft", "known_error": "On molecular and organic crystals with hydrogen in our tests, none with a Hubbard U, it put 14 formation energies 0.1 eV per atom below their measured enthalpies, and made volumes 5% too small, on average. Its competing phases and elements may have used any of our builds. Put on one zero, their energies agreed within 0.13 meV per atom in nine of ten, but about one magnetic run in fifty ended in another state."}, "notes": ["The hull is built from a list of measured and predicted phases of these elements, in the same method. Most of those were relaxed by a learned potential and then loosely by DFT, which in a few left the potential's cell as it was.", "The formation energy leaves out zero-point energy, which matters with so much hydrogen, and in our tests those of compounds rich in N–H bonds lay 0.06 to 0.19 eV per atom below their measured enthalpies.", "The cohesive energy is relative to free atoms, and not to free molecules.", "An organic compound can lie far above the hull and still keep, since its bonds change only over high barriers.", "The groups are judged by their atoms' distances, and leave out bonds to metals.", "A label such as C1 counts that element's sites, in the structure's order.", "The formation energy is relative to bcc Li, graphite, O₂ molecules, N₂ molecules and H₂ molecules.", "Our list of phases has no other structure of this formula, so none was compared.", "In a crystal of molecules, the gap in r²SCAN+rVV10 was typically 35 to 45% narrower than by G₀W₀ in our tests."], "structure": {"cell": {"a": 7.371, "b": 8.11, "c": 10.412, "alpha": 99.23, "beta": 107.92, "gamma": 90.47}, "sites": [["Li", "2i", 0.2286, 0.1614, 0.4465], ["C", "2i", 0.0161, 0.4278, 0.1169], ["C", "2i", 0.0216, 0.3546, 0.2405], ["C", "2i", 0.1119, 0.4496, 0.9192], ["C", "2i", 0.133, 0.3761, 0.0345], ["C", "2i", 0.2338, 0.0558, 0.8608], ["C", "2i", 0.3028, 0.9841, 0.7563], ["C", "2i", 0.3443, 0.1815, 0.9628], ["C", "2i", 0.41, 0.8349, 0.1461], ["C", "2i", 0.4804, 0.0385, 0.7527], ["C", "2i", 0.4787, 0.7635, 0.0407], ["O", "2i", 0.0529, 0.2764, 0.5361], ["O", "2i", 0.0848, 0.586, 0.6887], ["O", "2i", 0.1291, 0.2381, 0.2714], ["O", "2i", 0.2115, 0.9235, 0.4121], ["O", "2i", 0.455, 0.5722, 0.686], ["O", "2i", 0.485, 0.2803, 0.5187], ["N", "2i", 0.2727, 0.2604, 0.0693], ["H", "2i", 0.011, 0.6718, 0.5453], ["H", "2i", 0.0793, 0.3715, 0.6114], ["H", "2i", 0.1081, 0.8595, 0.4261], ["H", "2i", 0.0937, 0.0159, 0.8623], ["H", "2i", 0.1998, 0.4118, 0.8547], ["H", "2i", 0.2382, 0.1829, 0.1273], ["H", "2i", 0.2173, 0.8862, 0.677], ["H", "2i", 0.2719, 0.7918, 0.1494], ["H", "2i", 0.319, 0.8514, 0.4303], ["H", "2i", 0.3283, 0.5833, 0.6969], ["H", "2i", 0.3954, 0.6646, 0.961], ["H", "2i", 0.4671, 0.0176, 0.3294], ["H", "2i", 0.4537, 0.3734, 0.2258], ["H", "2i", 0.4848, 0.3748, 0.5906], ["H", "2i", 0.4914, 0.6689, 0.555]], "relaxed_in": "r²SCAN+rVV10", "before_relaxation": {"source": "a measured one from the Crystallography Open Database", "space_group": "P-1", "cell": {"a": 7.437, "b": 8.287, "c": 10.62, "alpha": 98.67, "beta": 107.38, "gamma": 90.66}, "sites": [["Li", "2i", 0.2216, 0.1681, 0.4412], ["C", "2i", 0.0167, 0.43, 0.1159], ["C", "2i", 0.0214, 0.3594, 0.2389], ["C", "2i", 0.11, 0.4505, 0.9207], ["C", "2i", 0.1312, 0.379, 0.0343], ["C", "2i", 0.2453, 0.0571, 0.8722], ["C", "2i", 0.3177, 0.9859, 0.7733], ["C", "2i", 0.3441, 0.1879, 0.9645], ["C", "2i", 0.4146, 0.8245, 0.1436], ["C", "2i", 0.4875, 0.0447, 0.7656], ["C", "2i", 0.4869, 0.7531, 0.0432], ["O", "2i", 0.0443, 0.2769, 0.5299], ["O", "2i", 0.0829, 0.5803, 0.6918], ["O", "2i", 0.1259, 0.2442, 0.2687], ["O", "2i", 0.2169, 0.9355, 0.4233], ["O", "2i", 0.454, 0.5667, 0.6861], ["O", "2i", 0.4798, 0.278, 0.5143], ["N", "2i", 0.271, 0.2653, 0.0688], ["H", "2i", 0.007, 0.672, 0.541], ["H", "2i", 0.07, 0.356, 0.601], ["H", "2i", 0.113, 0.875, 0.429], ["H", "2i", 0.128, 0.0163, 0.8768], ["H", "2i", 0.186, 0.4159, 0.8651], ["H", "2i", 0.234, 0.201, 0.118], ["H", "2i", 0.25, 0.8956, 0.7099], ["H", "2i", 0.2982, 0.783, 0.1492], ["H", "2i", 0.313, 0.881, 0.44], ["H", "2i", 0.337, 0.57, 0.7], ["H", "2i", 0.4189, 0.6632, 0.9796], ["H", "2i", 0.4631, 0.0054, 0.3026], ["H", "2i", 0.463, 0.391, 0.243], ["H", "2i", 0.484, 0.362, 0.579], ["H", "2i", 0.498, 0.675, 0.554]]}}, "values": {"formation_energy_eV_per_atom": -0.589, "energy_above_hull_meV_per_atom": 109, "cohesive_energy_eV_per_atom": 4.7, "band_gap_eV": 2.39, "gap_is_direct": true, "least_direct_gap_eV": 2.39, "density_g_per_cm3": 1.44, "volume_Å3_per_atom": 8.84, "magnetic_order": "none", "covalent_groups_of_non_metals_per_formula_unit": {"C20H14N2O4": 1, "H2O": 8}, "dimensions_of_bonding": 0, "is_polar": false, "nearest_neighbours_Å": {"O–H": 0.98, "N–H": 1.02, "C–H": 1.08, "C–O": 1.26, "C–C": 1.39, "Li–O": 1.9}, "neighbours": {"Li": "4 O (1 at 1.90, 1 at 1.95 and 2 at 1.98 Å) [LiO₄, with angles of 97 to 119°]", "C1": "3 C (1 at 1.39, 1 at 1.41 and 1 at 1.49 Å)", "C2": "2 O at 1.26 and 1.28 Å (123° apart) and 1 C at 1.49 Å", "C3, C5, C6, C8, C9 and C10": "1 H at 1.08 to 1.09 Å and 2 C at 1.39 Å (C–C–C 120 to 123°)", "C4 and C7": "2 C at 1.39 to 1.41 Å and 1 N at 1.40 to 1.43 Å", "O1, O4 and O6": "2 H at 0.98 to 0.99 Å (103 to 105° apart) and 1 Li at 1.90 to 1.98 Å", "O2": "1 C at 1.28 Å", "O3": "1 C at 1.26 Å and 1 Li at 1.95 Å", "O5": "2 H at 0.98 and 0.99 Å (106° apart)", "N": "1 H at 1.02 Å and 2 C at 1.40 and 1.43 Å (C–N–C 117°)", "H1": "1 O at 0.99 Å, facing 1 O at 1.69 Å (O–H···O 171°)", "H2, H3, H9, H10, H14 and H15": "1 O at 0.98 to 0.99 Å, facing 1 O at 1.76 to 1.80 Å (O–H···O 156 to 178°)", "H4, H5, H7, H8, H11 and H12": "1 C at 1.08 to 1.09 Å", "H6": "1 N at 1.02 Å, facing 1 O at 1.91 Å (N–H···O 128°)", "H13": "1 O at 0.99 Å, facing 1 N at 1.85 Å (O–H···N 175°)"}, "lowest_mixture_of_other_formulas": [{"formula": "H2O", "space_group": "R-3", "share_of_atoms": 0.318, "formation_energy_eV_per_atom": -1.067, "structure_is_from": "the Materials Project"}, {"formula": "C", "share_of_atoms": 0.265}, {"formula": "NH3·H2O", "space_group": "Pbca", "share_of_atoms": 0.212, "formation_energy_eV_per_atom": -0.675}, {"formula": "CH4", "space_group": "I-43m", "share_of_atoms": 0.114, "formation_energy_eV_per_atom": -0.258, "structure_is_from": "the Materials Project"}, {"formula": "Li2CO3", "space_group": "C2/c", "share_of_atoms": 0.091, "formation_energy_eV_per_atom": -2.05, "structure_is_from": "the Materials Project"}], "energy_above_that_mixture_meV_per_atom": 109}, "measured": ["Measured at 173 K: a = 7.437 Å, b = 8.287 Å, c = 10.620 Å, α = 98.67°, β = 107.38° and γ = 90.66° (Quarez et al., CrystEngComm, 2017; COD 7229367). The relaxed volume is 5.3% smaller. In the measured cell, the relaxed fractional coordinates put every atom but H within 0.18 Å of its measured place, and every H within 0.36 Å. A measured place of H is often rough, above all where it was found with X-rays, which hardly see H and put it too near the atom that it is bonded to."], "notes_on_the_results": {"notes": ["DFT reaches this structure both by itself and after a learned potential has taken the relaxation's first steps. No distortion of lower symmetry was looked for, except any that an order of spins or orbitals brings, so the crystal may be unstable against one.", "Its volume ends 5% smaller than in the measured structure from which it began. The calculation leaves out thermal and zero-point expansion.", "The strongest bonds, judged by their lengths, form separate Li₂C₂₀O₁₀N₂H₂₆ and H₂O groups, and the shortest contact between those is O–H at 1.76 Å. Between atoms other than H it is O–O at 2.71 Å.", "No moments survive from a start with parallel spins.", "The band gap is direct, at the zone-boundary point k = (0, 0.5, −0.5). Here k is in the reciprocal axes of the conventional cell."]}, "run_times": {"relaxation_and_ground_state": ["The learned potential PET-MAD, first guess at the structure, which DFT may not use (66 atoms): 48 s on 4 vCPUs (Intel Xeon).", "r²SCAN+rVV10 single point, 2 runs (66 atoms, 18 k-points, spin-polarised): 9 to 13 s each on 16 vCPUs (AMD EPYC).", "r²SCAN+rVV10 relaxation, 4 runs (66 atoms): from 10 s (12 k-points, 6 steps) to 49 s (18 k-points, 13 steps) on 16 vCPUs, summing to 1.9 min.", "r²SCAN+rVV10 single point with band energies, 2 runs (66 atoms, 18 k-points): 12 s (bands at 54 k-points) and 42 s (bands at 88 k-points) on 16 vCPUs.", "Together these used 54 vCPU-minutes."]}}